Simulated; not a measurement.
{"formula": "BaVSbO6", "space_group": "P-31c", "property": "effective masses", "method": {"name": "r²SCAN without spin–orbit coupling or phonons, as the bare bands' conductivity masses, averaged over each edge's carriers at 300 K", "program": "The DFT code and BoltzTraP2 26.3.1", "known_error": "We have no test on bands as narrow as its holes', whose masses depend strongly on the functional, and whose real carriers often hop as small polarons, while in our tests the electrons' masses of 12 semiconductors were 8% off HSE06's."}, "notes": ["A carrier's mass is the harmonic mean over directions.", "The distance to the next band is the least at one k-point, among the states within 0.1 eV of the edge.", "The remaining notes are on the crystal's structure and ground state.", "The gap in r²SCAN is typically 20 to 30% too narrow, by our tests."], "structure": {"cell": {"a": 5.197, "c": 11.428}, "sites": [["Ba", "2b", 0, 0, 0], ["V", "2c", "1/3", "2/3", 0.25], ["Sb", "2d", "2/3", "1/3", 0.25], ["O", "12i", 0.0142, 0.4034, 0.1543]], "relaxed_in": "r²SCAN", "starting_structure": "a calculated one from the Alexandria database"}, "values": {"electron_mass_mₑ": 1.3, "electron_masses_by_direction_mₑ": {"in the ab plane": 0.91, "along c": 12}, "electron_density_of_states_mass_mₑ": 1.8, "effective_density_of_conduction_states_at_300_K_per_cm3": 6.1e+19, "conduction_bottom_at": "Γ", "distance_to_the_next_conduction_band_eV": 0.0, "hole_mass_mₑ": 4.8, "hole_masses_by_direction_mₑ": {"in the ab plane": 6.3, "along c": 3.2}, "hole_density_of_states_mass_mₑ": 5.9, "effective_density_of_valence_states_at_300_K_per_cm3": 3.6e+20, "valence_top_at": "Γ", "distance_to_the_next_valence_band_eV": 0.0}, "ground_state": {"method": "r²SCAN", "program": "dft", "energy_above_hull_meV_per_atom": 90, "magnetic_order": "none"}, "run_times": {"this_property": ["r²SCAN single point with band energies (18 atoms, 48 k-points, bands at 35 k-points): 15 s on 4 vCPUs (AMD EPYC).", "r²SCAN single point with band energies, 4 runs (18 atoms, 48 k-points): from 9 s (bands at 65 k-points) to 27 s (bands at 320 k-points) on 16 vCPUs (AMD EPYC), summing to 77 s.", "BoltzTraP2, band interpolation and Boltzmann transport (18 atoms, 10 bands, 227 irreducible k-points): 7 s on 4 vCPUs (AMD EPYC).", "Together these used 22 vCPU-minutes."]}}